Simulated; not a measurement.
{"formula": "LaAsO3", "space_group": "P2_1/c", "property": "relaxed structure and formation energy", "method": {"name": "r²SCAN", "program": "dft", "known_error": "On oxides and halides in our tests, it missed measured formation enthalpies by 0.07 eV per atom and volumes by 1% on average. Its competing phases and elements may have used any of our builds. Put on one zero, their energies agreed within 0.13 meV per atom in nine of ten, but about one magnetic run in fifty ended in another state."}, "notes": ["A learned potential took the relaxation's first steps, and DFT finished it. No distortion of lower symmetry was looked for, except any that an order of spins or orbitals brings, so the crystal may be unstable against one.", "The hull is built from a list of measured and predicted phases of these elements, in the same method. Most of those were relaxed by a learned potential and then loosely by DFT, which in a few left the potential's cell as it was.", "A label such as O1 counts that element's sites, in the structure's order.", "The formation energy is relative to double hcp La, black As (not its usual form) and O₂ molecules.", "The gap in r²SCAN is typically 20 to 30% too narrow, by our tests."], "values": {"formation_energy_eV_per_atom": -2.667, "energy_above_hull_meV_per_atom": 0, "cohesive_energy_eV_per_atom": 5.73, "band_gap_eV": 3.95, "gap_is_direct": true, "least_direct_gap_eV": 3.95, "density_g_per_cm3": 5.74, "volume_Å3_per_atom": 15.16, "magnetic_order": "none", "dimensions_of_bonding": 3, "is_polar": false, "nearest_neighbours_Å": {"As–O": 1.75, "La–O": 2.42}, "neighbours": {"La": "7 O at 2.42 to 2.66 Å and 2 As at 3.32 and 3.33 Å [1 more O at 3.21 Å]", "As": "3 O (1 at 1.75, 1 at 1.76 and 1 at 1.79 Å) and 2 La at 3.32 and 3.33 Å", "O1": "1 As at 1.79 Å and 3 La (1 at 2.54, 1 at 2.55 and 1 at 2.66 Å)", "O2": "1 As at 1.75 Å and 2 La at 2.42 and 2.47 Å", "O3": "1 As at 1.76 Å and 2 La at 2.50 and 2.55 Å"}, "shortest_distances_of_other_pairs_Å": {"La–La": 3.92}, "lowest_mixture_of_other_formulas": [{"formula": "LaAsO4", "space_group": "P2_1/c", "share_of_atoms": 0.48, "formation_energy_eV_per_atom": -2.608, "structure_is_from": "the Materials Project"}, {"formula": "La3O3(AsO4)", "space_group": "C2/m", "share_of_atoms": 0.44, "formation_energy_eV_per_atom": -3.129, "structure_is_by_analogy": true}, {"formula": "As", "share_of_atoms": 0.08}], "energy_above_that_mixture_meV_per_atom": -39}, "structure": {"cell": {"a": 6.48, "b": 7.035, "c": 8.512, "beta": 128.62}, "sites": [["La", "4e", 0.1473, 0.1443, 0.3708], ["As", "4e", 0.3687, 0.6701, 0.6146], ["O", "4e", 0.086, 0.6762, 0.9774], ["O", "4e", 0.2104, 0.0192, 0.9439], ["O", "4e", 0.3728, 0.6039, 0.816]], "relaxed_in": "r²SCAN", "before_relaxation": {"source": "a calculated one from the Alexandria database", "space_group": "P2_1/c", "cell": {"a": 6.556, "b": 7.084, "c": 8.534, "beta": 127.75}, "sites": [["La", "4e", 0.1525, 0.1386, 0.3737], ["As", "4e", 0.3641, 0.6668, 0.6049], ["O", "4e", 0.0794, 0.6803, 0.9748], ["O", "4e", 0.2021, 0.0235, 0.9318], ["O", "4e", 0.3861, 0.5925, 0.816]]}}, "notes_on_the_results": {"notes": ["Through its 7 O, La shares edges with 4 La and 1 As, and corners with 2 La and 5 As. Through its 3 O, As shares an edge with 1 La, and corners with 5 La.", "Another structure of this formula, one from the Materials Project in space group P2_1/m, lies 4 meV per atom above the crystal, which counts as a tie, and its volume is about 6% smaller.", "The relaxed crystal is itself among the listed phases, one from Alexandria.", "No moments survive from a start with parallel spins.", "The band gap is direct, at the zone-boundary point k = (0.5, 0, 0). Here k is in the reciprocal axes of the conventional cell."]}, "run_times": {"relaxation_and_ground_state": ["The learned potential PET-MAD, first guess at the structure, which DFT may not use (20 atoms): 23 s on 4 vCPUs (AMD EPYC).", "r²SCAN single point (20 atoms, 36 k-points, spin-polarised): 22 s on 4 vCPUs (AMD EPYC).", "r²SCAN single point (20 atoms, 126 k-points): 10 s on 16 vCPUs (AMD EPYC).", "r²SCAN relaxation (20 atoms, 36 k-points, 6 steps): 14 s on 16 vCPUs (AMD EPYC).", "r²SCAN single point with band energies, 3 runs (20 atoms, 36 k-points): from 9 s (bands at 34 k-points) to 18 s (bands at 95 k-points) on 16 vCPUs (AMD EPYC), summing to 38 s.", "Together these used 20 vCPU-minutes."]}}